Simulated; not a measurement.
{"compound": "Zn(C8H11N2)(Et)", "formula": "C10H16N2Zn", "g_per_mol": 229.6, "ligands_with_charges_guessed_from_their_bond_lengths": {"C8H11N2": "CC(C)N=Cc1ccc[n-]1, bound by 2 N", "Et": "C[CH2-], bound by 1 C"}, "crystal": "The start is a measured structure (at 173 K, Vidjayacoumar et al., 2010, doi:10.1021/cm101443x; COD 4000904). As it's used here, it's in P2_1/c and is made of molecules, with 4 C10H16N2Zn in a primitive cell.", "method": "Plane-wave PAW DFT in VASP 6.6.1, at 520 eV, without spin–orbit coupling. rev-vdW-DF2 relaxed the crystal, with its cell and in its starting symmetry unless a mode at Γ proved clearly unstable, and the free molecule. r²SCAN-D4, r²SCAN+rVV10 and, in all but the dearest crystals, PBE0-D4 are single points on those structures. The compound is taken to stay this crystal and to evaporate whole: melting, other crystal forms, the loss of a ligand and decomposition weren't calculated, so a value doesn't show that it can be sublimed. Each molecule is in a cube that keeps it over 9 Å from its images, with a dipole correction. The crystal's k-mesh is 2×2×2 for its energies, in a primitive cell of 8.1×10.7×13.0 Å, and repeats over at least 10.5 Å for its relaxation. PBE0's exact exchange is cut off at 7 Å in both phases. No larger or smaller molecule was tried in the vapour. Its vibrations weren't calculated, so it has no vapour pressure, and the crystal's stability is untested.", "known_errors": ["In a check against measurements, rev-vdW-DF2 met our marks for enthalpies and temperatures, but missed our mark for changes between like compounds. They're mostly halides, carbonyls, cyclopentadienyls and β-diketonates, with no amide or alkoxide. Some vibrations, single points and gases' shapes were redone after its first scores.", "On 69 measured crystals the enthalpy's mean error was 13% in rev-vdW-DF2, 13% in r²SCAN-D4, 19% in r²SCAN+rVV10 and 11% in PBE0-D4, with biases of +8%, +3%, +17% and +3%. Part of that is the measurements', as two of one compound differ by 13% on average, in the 39 that have several. In rev-vdW-DF2 the change between 92 like pairs was off by 14 kJ/mol (81% of its mean size), with the right sign in 40 of the 53 changes of 10 kJ/mol or more.", "On 29, the kelvins at which a measured pressure is reached were off by 8%, 12%, 8% and 12%, in that order of methods, and the pressures by a mean 1.0, 1.6, 1.0 and 1.7 powers of ten. For the 16 metal-organics, hypothetical packings included, log10 of the calculated pressure over the measured one averaged +1.2, +1.9, +0.1 and +2.4, and 9 M(acac)3's entropies of sublimation were 12 to 20% too high, which r²SCAN+rVV10's high enthalpies offset.", "Hypothetical packings were off by 24% in 25 enthalpies and 15% in 6 temperatures, in rev-vdW-DF2. The worst temperature, ZrBr4's, was off by -44%.", "A second DFT program, our DFT code, repeated 44 early crystals' static energies on the same structures. It differed by a mean 1.5% in r²SCAN+rVV10, but was always lower in rev-vdW-DF2: by 4 to 7% for compounds with carbon, and by up to 18% for halides.", "In small crystals, 680 eV (six tested) or finer grids (five) moved the static energies by 0.6% at most. Another 3 Å on the least vacuum and the mesh's least repeat (eleven) moved them by up to 0.3%, or 2% in SbI3. A larger cell for the vibrations moved six crystals' entropies by up to 1.6%, and their lowest optical modes by up to 7%, but in 39 whose first cell had forces of over 0.04 eV/Å it moved the entropy by up to 6%, and in 17 of those a low mode by 10 to 58%. ", "For a random 30 early molecules of over 35 atoms, a longer search of the gas's shapes, from another seed, gained at most 0.6 kJ/mol (0.3% of the static energy). "], "spin": {"net_unpaired_electrons": "0", "about": "No other spin of the crystal's own molecule was calculated."}, "sublimation": [{"change": "Zn(C8H11N2)(Et), crystal → Zn(C8H11N2)(Et), gas", "static_energy_kJ_per_mol": {"rev-vdW-DF2": 105.1, "r²SCAN-D4": 105.5, "r²SCAN+rVV10": 115.5, "PBE0-D4": 102.9, "range": "12.6 kJ/mol, 12% of their mean size"}, "enthalpy_at_298_K_kJ_per_mol_guessed_as_2RT_less": {"rev-vdW-DF2": 100.1, "r²SCAN-D4": 100.5, "r²SCAN+rVV10": 110.6, "PBE0-D4": 98.0, "range": "12.6 kJ/mol, 12% of their mean size"}}], "parts_of_the_first_static_energy_kJ_per_mol": {"parting_the_rigid_molecules_in_rev-vdW-DF2": 116.8, "their_relaxing_in_the_gas_in_rev-vdW-DF2": -11.7, "the_D4_term_of_r²SCAN-D4": 57.9, "the_D4_term_of_PBE0-D4": 100.7}, "in_rev-vdW-DF2": {"mean_bonds_Å": {"measured": {"Zn–N": 2.047, "Zn–C": 1.967}, "relaxed_crystal": {"Zn–N": 2.053, "Zn–C": 1.966}, "gas": {"Zn–N": 2.03, "Zn–C": 1.954}}, "crystal": {"density_g_per_cm3": 1.422, "short_contacts_between_molecules_Å": {"C···C": 3.21, "C···H": 2.68, "N···C": 3.15, "Zn···C": 2.69}, "space_group": "P2_1/c", "hall_symbol": "-P 2ybc", "cell_Å_and_degrees": [12.951, 8.115, 10.748, 90.0, 108.322, 90.0], "fractional_sites": "Zn 0.7938 0.9994 0.3836; N 0.9321 0.8900 0.3854; N 0.7882 0.8028 0.5102; C 0.1048 0.8053 0.4119; C 0.0622 0.7038 0.4912; C 0.0212 0.9172 0.3487; C 0.9560 0.7595 0.4729; C 0.8762 0.7152 0.5333; C 0.6329 0.2648 0.3583; C 0.6973 0.8960 0.6657; C 0.5971 0.7259 0.4686; C 0.6709 0.1341 0.2793; C 0.7066 0.7584 0.5726; H 0.1827 0.7921 0.3942; H 0.1033 0.6047 0.5562; H 0.0230 0.0159 0.2805; H 0.8907 0.6090 0.6002; H 0.5613 0.3348 0.2978; H 0.6972 0.3559 0.4026; H 0.6099 0.2093 0.4396; H 0.6710 0.0120 0.6113; H 0.6364 0.8628 0.7134; H 0.7757 0.9175 0.7425; H 0.5362 0.6896 0.5153; H 0.5678 0.8380 0.4099; H 0.6034 0.6261 0.4021; H 0.6920 0.1930 0.1978; H 0.6030 0.0490 0.2324; H 0.7335 0.6440 0.6303"}, "gas": {"Zn(C8H11N2)(Et)": {"search": "The learned potential OrbMol-v2 relaxed 24 shaken starts, with any groups turned, and no other isomer tried. DFT relaxed the shape that it has in the crystal's start, and the potential's lowest. They ended within 0.3 kJ/mol.", "ligand_atoms_at_bonding_distance": "Zn has 1 C and 2 N", "dipole_D": 2.38, "structure_Å": "Zn -0.820 0.132 -0.420; N -0.303 1.308 1.077; N 1.079 -0.673 -0.105; C 0.194 2.707 2.793; C 1.306 1.872 2.598; C -0.767 2.327 1.840; C 0.971 1.017 1.532; C 1.661 -0.035 0.876; C -2.361 -1.671 -2.222; C 1.023 -3.077 -0.559; C 1.876 -1.434 -2.287; C -2.261 -0.235 -1.687; C 1.768 -1.761 -0.796; H 0.087 3.496 3.533; H 2.241 1.875 3.154; H -1.760 2.743 1.677; H 2.680 -0.305 1.195; H -3.203 -1.791 -2.926; H -2.513 -2.402 -1.412; H -1.449 -1.974 -2.762; H -0.004 -3.013 -0.951; H 1.535 -3.906 -1.070; H 0.969 -3.308 0.515; H 2.393 -2.244 -2.823; H 0.873 -1.316 -2.727; H 2.434 -0.499 -2.445; H -3.210 0.050 -1.201; H -2.139 0.470 -2.528; H 2.790 -1.852 -0.377"}}}, "run_times": ["r²SCAN single point on a molecule, to choose its spin, in VASP (29 atoms): 54 s on 16 vCPUs (Intel Xeon).", "rev-vdW-DF2 relaxation of a crystal and its cell in VASP (116 atoms): 372 s on 16 vCPUs (AMD EPYC).", "single points on a crystal, up to r²SCAN+rVV10, in VASP (116 atoms): 644 s on 16 vCPUs (AMD EPYC).", "single points on a crystal, up to PBE0, in VASP (116 atoms): 2,859 s on 32 vCPUs (Intel Xeon).", "rev-vdW-DF2 single point on a molecule in its crystal's shape, in VASP (29 atoms): 104 s on 16 vCPUs (AMD EPYC).", "a search of a molecule's shapes, with the learned potential OrbMol-v2 (29 atoms): 60 s on 8 vCPUs (AMD EPYC).", "rev-vdW-DF2 relaxation of a molecule in VASP, 2 runs (29 atoms): 534 to 768 s each on 16 vCPUs (AMD EPYC).", "single points on a molecule, up to r²SCAN+rVV10, in VASP (29 atoms): 191 s on 16 vCPUs (AMD EPYC).", "single points on a molecule, up to PBE0, in VASP (29 atoms): 122 s on 16 vCPUs (AMD EPYC)."]}